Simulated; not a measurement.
{"formula": "Mg4Ir7As6", "space_group": "Im-3m", "property": "phonon spectrum", "method": {"name": "harmonic phonons by finite displacements in r²SCAN", "program": "The DFT code for the forces and phonopy 4.13 for the interpolation, with our own scripts for the force constants and sums", "known_error": "In our tests on crystals that r²SCAN makes metals without moments, the entropy at 298 K was typically 2% from the measured one and at worst 13% too low (13 crystals), the highest optical frequency at Γ, without any longitudinal shift, typically 4% and at worst 14% (14), and the zone's boundary wasn't tested."}, "notes": ["The force constants are from frozen waves at 3 distinct wavevectors, on a superlattice that is at least 14 Å across.", "The electrons are smeared by 0.15 eV, which weakens any anomaly that comes from the Fermi surface.", "The sums over the modes are given whether or not the crystal survives to each temperature, and leave out anharmonicity, thermal expansion and the electrons' part.", "The k-points can move a metal's low modes far: in our tests a denser mesh raised one by half in one metal, and made a large imaginary one real in another.", "An instability that the Fermi surface causes between the calculated wavevectors could be missed, as could a weak one to a uniform strain.", "The Debye temperature is that of a Debye spectrum with the same mean frequency, and can lie far from the usual one, which rests on the sound waves.", "The dispersion's lines are in the reciprocal axes of the conventional cell, and run from Γ up to the wave that doubles the primitive cell. A point with * is interpolated, which is least sure for the lowest branches, and can make a real mode imaginary.", "The values leave out spin–orbit coupling."], "structure": {"cell": {"a": 8.116}, "sites": [["Mg", "8c", 0.25, 0.25, 0.25], ["Ir", "2a", 0, 0, 0], ["Ir", "12d", 0.25, 0, 0.5], ["As", "12e", 0.3145, 0, 0]], "relaxed_in": "r²SCAN", "starting_structure": "a measured one from the Crystallography Open Database"}, "values": {"has_imaginary_modes": false, "highest_frequency_cm-1": 297, "optical_frequencies_at_gamma_cm-1": [58, 60, 60, 60, 87, 87, 87, 99, 99, 99, 103, 103, 103, 120, 120, 120, 161, 165, 165, 167, 167, 167, 170, 170, 170, 171, 171, 171, 190, 190, 190, 222, 222, 222, 233, 233, 233, 233, 233, 254, 254, 254, 266, 266, 279, 279, 279, 281], "frequencies_at_zone_boundary_cm-1": {"N": [51, 54, 56, 56, 58, 63, 81, 86, 94, 101, 102, 106, 107, 107, 109, 118, 124, 127, 128, 130, 133, 138, 143, 154, 164, 166, 175, 176, 183, 185, 186, 188, 214, 218, 224, 226, 233, 236, 236, 238, 244, 245, 246, 248, 252, 265, 266, 267, 270, 271, 276], "H": [55, 55, 55, 62, 62, 62, 90, 90, 90, 107, 107, 107, 118, 118, 118, 119, 119, 119, 120, 120, 120, 128, 128, 149, 149, 149, 160, 204, 204, 204, 214, 224, 224, 224, 224, 224, 224, 239, 239, 239, 245, 245, 245, 253, 253, 253, 253, 253, 260, 260, 297]}, "dispersion_cm-1": {"(ζ, 0, 0)": {"ζ = 0": [0, 0, 0, 58, 60, 60, 60, 87, 87, 87, 99, 99, 99, 103, 103, 103, 120, 120, 120, 161, 165, 165, 167, 167, 167, 170, 170, 170, 171, 171, 171, 190, 190, 190, 222, 222, 222, 233, 233, 233, 233, 233, 254, 254, 254, 266, 266, 279, 279, 279, 281], "ζ = 1/2*": [45, 45, 58, 59, 59, 60, 80, 92, 92, 99, 99, 104, 107, 107, 110, 115, 116, 116, 133, 134, 138, 140, 140, 158, 162, 165, 165, 174, 186, 186, 197, 201, 206, 206, 230, 230, 230, 239, 239, 239, 240, 244, 246, 246, 249, 263, 267, 267, 267, 271, 284], "ζ = 1": [55, 55, 55, 62, 62, 62, 90, 90, 90, 107, 107, 107, 118, 118, 118, 119, 119, 119, 120, 120, 120, 128, 128, 149, 149, 149, 160, 204, 204, 204, 214, 224, 224, 224, 224, 224, 224, 239, 239, 239, 245, 245, 245, 253, 253, 253, 253, 253, 260, 260, 297]}, "(ζ, ζ, 0)": {"ζ = 0": [0, 0, 0, 58, 60, 60, 60, 87, 87, 87, 99, 99, 99, 103, 103, 103, 120, 120, 120, 161, 165, 165, 167, 167, 167, 170, 170, 170, 171, 171, 171, 190, 190, 190, 222, 222, 222, 233, 233, 233, 233, 233, 254, 254, 254, 266, 266, 279, 279, 279, 281], "ζ = 1/4*": [34, 35, 57, 58, 61, 61, 63, 86, 92, 99, 101, 102, 103, 105, 110, 113, 116, 118, 120, 143, 146, 149, 153, 159, 166, 167, 174, 177, 179, 182, 184, 189, 196, 203, 225, 227, 229, 232, 233, 238, 239, 241, 250, 250, 251, 266, 269, 273, 273, 276, 279], "ζ = 1/2": [51, 54, 56, 56, 58, 63, 81, 86, 94, 101, 102, 106, 107, 107, 109, 118, 124, 127, 128, 130, 133, 138, 143, 154, 164, 166, 175, 176, 183, 185, 186, 188, 214, 218, 224, 226, 233, 236, 236, 238, 244, 245, 246, 248, 252, 265, 266, 267, 270, 271, 276]}, "(ζ, ζ, ζ)": {"ζ = 0": [0, 0, 0, 58, 60, 60, 60, 87, 87, 87, 99, 99, 99, 103, 103, 103, 120, 120, 120, 161, 165, 165, 167, 167, 167, 170, 170, 170, 171, 171, 171, 190, 190, 190, 222, 222, 222, 233, 233, 233, 233, 233, 254, 254, 254, 266, 266, 279, 279, 279, 281], "ζ = 1/2*": [52, 59, 59, 59, 63, 63, 77, 77, 77, 99, 99, 106, 106, 106, 121, 121, 121, 121, 128, 128, 128, 155, 155, 155, 164, 164, 164, 170, 193, 193, 193, 209, 209, 209, 224, 224, 224, 225, 225, 231, 231, 254, 254, 254, 255, 268, 268, 268, 270, 270, 270], "ζ = 1": [55, 55, 55, 62, 62, 62, 90, 90, 90, 107, 107, 107, 118, 118, 118, 119, 119, 119, 120, 120, 120, 128, 128, 149, 149, 149, 160, 204, 204, 204, 214, 224, 224, 224, 224, 224, 224, 239, 239, 239, 245, 245, 245, 253, 253, 253, 253, 253, 260, 260, 297]}}, "density_of_states": {"bin_width_cm-1": 20, "percent_of_modes": [0, 1, 8, 4, 7, 14, 8, 5, 9, 6, 4, 12, 10, 10, 1]}, "mean_frequency_cm-1": 167, "mean_frequency_by_element_cm-1": {"Mg": 209, "Ir": 112, "As": 203}, "debye_temperature_of_the_mean_frequency_K": 320, "widest_gap_cm-1": 0, "zero_point_energy_meV_per_atom": 31.0, "vibrational_free_energy_meV_per_atom": {"50 K": 30, "100 K": 26, "200 K": 7, "298 K": -23, "600 K": -159, "1000 K": -398}, "vibrational_entropy_J_per_K_mol_atoms": {"50 K": 3.7, "100 K": 11.6, "200 K": 24.9, "298 K": 34.0, "600 K": 50.8, "1000 K": 63.5}, "isochoric_heat_capacity_J_per_K_mol_atoms": {"50 K": 7.3, "100 K": 15.7, "200 K": 21.8, "298 K": 23.4, "600 K": 24.6, "1000 K": 24.8}, "isochoric_specific_heat_at_298_K_J_per_g_K": 0.211, "mean_on_site_force_constant_N_per_m": {"Mg": 66, "Ir": 175, "As": 196}, "rms_displacement_along_one_axis_at_298_K_Å": {"Mg": 0.101, "Ir": 0.075, "As": 0.065}, "rms_displacement_along_one_axis_at_0_K_Å": {"Mg": 0.061, "Ir": 0.031, "As": 0.036}}, "ground_state": {"method": "r²SCAN", "program": "dft", "energy_above_hull_meV_per_atom": 6, "magnetic_order": "none"}, "notes_on_the_results": {"notes": ["The zone's boundary is listed only where a wave doubles the cell. The softest mode there has 81% of its kinetic energy on Ir and 14% on As, and moves the atoms mostly across the wavevector. Mg moves furthest.", "The spectrum has no gap wider than 6 cm⁻¹."]}, "run_times": {"this_property": ["r²SCAN single point (17 atoms, 432 k-points): 31 s on 4 vCPUs (AMD EPYC).", "r²SCAN single point, 18 runs: from 60 s (17 atoms, 432 k-points) to 2.9 min (34 atoms, 216 k-points) on 16 vCPUs, summing to 36 min.", "phonopy, phonon spectrum and thermal properties from given force constants (17 atoms): 2 s on 4 vCPUs (AMD EPYC).", "phonopy, phonon density of states from given force constants (17 atoms): 2 s on 4 vCPUs (AMD EPYC).", "phonopy, phonon dispersion from given force constants (17 atoms): 2 s on 4 vCPUs (AMD EPYC).", "Together these used 9.8 vCPU-hours."]}}